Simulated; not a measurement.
{"formula": "KTlBe2F8", "space_group": "C2/m", "property": "relaxed structure and formation energy", "method": {"name": "r²SCAN", "program": "our DFT code", "known_error": "On oxides and halides in our tests, it missed measured formation enthalpies by 0.07 eV per atom and volumes by 1% on average. Its competing phases and elements may have used any of our builds. Put on one zero, their energies agreed within 0.13 meV per atom in nine of ten, but about one magnetic run in fifty ended in another state."}, "notes": ["A learned potential took the relaxation's first steps, and DFT finished it. No distortion of lower symmetry was looked for, except any that an order of spins or orbitals brings, so the crystal may be unstable against one.", "The values with spin–orbit coupling rest on a further run, with no atom moved. All the others leave it out. In our tests on six compounds, our DFT code and VASP differed by 0.01 eV per atom on average in the coupling's effect on the formation energy.", "The hull is built from a list of measured and predicted phases of these elements, in the same method. Most of those were relaxed by a learned potential and then loosely by DFT, which in a few left the potential's cell as it was.", "Without spin–orbit coupling, which lowers free atoms of Tl, Pb, Bi and Po, the cohesive energy is too high.", "A label such as F1 counts that element's sites, in the structure's order.", "The formation energy is relative to bcc K, hcp Tl, hcp Be and F₂ molecules.", "Our list of phases has no other structure of this formula, so none was compared.", "The gap of a halide in r²SCAN is typically 25 to 35% too narrow, by our tests."], "values": {"formation_energy_eV_per_atom": -2.924, "energy_above_hull_meV_per_atom": 47, "cohesive_energy_eV_per_atom": 4.39, "band_gap_eV": 3.69, "gap_is_direct": false, "least_direct_gap_eV": 3.75, "density_g_per_cm3": 3.91, "volume_Å3_per_atom": 14.62, "magnetic_order": "none", "formation_energy_with_spin_orbit_eV_per_atom": -2.912, "band_gap_with_spin_orbit_eV": 3.7, "least_direct_gap_with_spin_orbit_eV": 3.76, "dimensions_of_bonding": 3, "is_polar": false, "nearest_neighbours_Å": {"Be–F": 1.47, "Tl–F": 2.16, "K–F": 2.68}, "neighbours": {"K": "10 F (2 at 2.68, 4 at 2.78 and 4 at 3.27 Å)", "Tl": "6 F (2 at 2.16 and 4 at 2.18 Å) [TlF₆ octahedron, angles 82 to 98°]", "Be": "4 F (1 at 1.47, 2 at 1.58 and 1 at 1.59 Å) [BeF₄ tetrahedron, angles 103 to 118°]", "F1": "1 Be at 1.59 Å and 1 Tl at 2.16 Å", "F2": "1 Be at 1.47 Å and 3 K (1 at 2.68 and 2 at 3.27 Å)", "F3": "1 Be at 1.58 Å, 1 Tl at 2.18 Å and 1 K at 2.78 Å"}, "shortest_distances_of_other_pairs_Å": {"Tl–Be": 3.41, "K–Be": 3.61}, "lowest_mixture_of_other_formulas": [{"formula": "KTlBeF6", "space_group": "P2_1/m", "share_of_atoms": 0.75, "formation_energy_eV_per_atom": -2.793, "structure_is_by_analogy": true}, {"formula": "BeF2", "space_group": "P3_121", "share_of_atoms": 0.25, "formation_energy_eV_per_atom": -3.503, "structure_is_from": "the Materials Project"}], "energy_above_that_mixture_meV_per_atom": 47}, "structure": {"cell": {"a": 8.055, "b": 5.414, "c": 8.068, "beta": 94.12}, "sites": [["K", "2a", 0, 0, 0], ["Tl", "2c", 0, 0, 0.5], ["Be", "4i", 0.3815, 0, 0.7195], ["F", "4i", 0.267, 0, 0.5512], ["F", "4i", 0.3004, 0, 0.8773], ["F", "8j", 0.006, 0.2632, 0.2967]], "relaxed_in": "r²SCAN", "before_relaxation": {"source": "a calculated one from the Alexandria database", "space_group": "C2/m", "cell": {"a": 8.267, "b": 5.505, "c": 8.16, "beta": 93.33}, "sites": [["K", "2a", 0, 0, 0], ["Tl", "2c", 0, 0, 0.5], ["Be", "4i", 0.3749, 0, 0.7208], ["F", "4i", 0.2613, 0, 0.5553], ["F", "4i", 0.2975, 0, 0.8804], ["F", "8j", 0.0143, 0.2641, 0.2972]]}}, "notes_on_the_results": {"notes": ["Through its 6 F, Tl shares corners with 6 Be. Through its 4 F, Be shares corners with 3 Tl. That count leaves out K.", "No moments survive from a start with parallel spins.", "The band gap is indirect, from the zone-boundary point k = (0, 0, 0.5) to Γ. The least direct gap lies at Γ. Here k is in the reciprocal axes of the conventional cell."]}, "run_times": {"relaxation_and_ground_state": ["The learned potential PET-MAD, first guess at the structure, which DFT may not use (12 atoms): 15 s on 4 vCPUs (Intel Xeon).", "Our DFT code, r²SCAN single point, 3 runs (12 atoms): from 6 s (32 k-points) to 15 s (240 k-points) on 4 vCPUs (Intel Xeon), summing to 34 s.", "Our DFT code, r²SCAN relaxation (12 atoms, 48 k-points, 6 steps): 20 s on 4 vCPUs (Intel Xeon).", "Our DFT code, r²SCAN single point with band energies (12 atoms, 63 k-points, bands at 102 k-points): 6 s on 16 vCPUs (Intel Xeon).", "Our DFT code, r²SCAN single point with band energies (12 atoms, 63 k-points, bands at 23 k-points): 13 s on 4 vCPUs (Intel Xeon).", "Our DFT code, r²SCAN+SOC single point with band energies (12 atoms, 32 k-points, bands at 10 k-points): 6 s on 16 vCPUs (Intel Xeon).", "Together these used 8.7 vCPU-minutes."]}}